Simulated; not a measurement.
{"material": "amorphous Lu₀.₆Ta₀.₄O₁.₁₆N₀.₅ on GaN", "family": "amorphous insulators on GaN and silicon carbide", "design": {"channel": "GaN", "host": "Lu", "guest": "Ta", "share": 0.4, "nitrogen": 0.3}, "what": "one cell of amorphous Lu₀.₆Ta₀.₄O₁.₁₆N₀.₅", "formula": "Lu24Ta16N20O46", "method": "Quenched from the melt with the learned potential PET-MAD, which also gave the vibrations, and relaxed with its cell in r²SCAN (our DFT code). The gap with vibrations is from one snapshot, so its difference from the gap at rest is noisy. A gap is at Γ. It passes over one filled level for every 20 anions, and up to as many empty ones that are spread over fewer than ten atoms. The optical permittivity is from r²SCAN in VASP.", "check_against_measurements": {"summary": "Barriers for holes were compared with 18 photoemission values from three groups, mostly of simple oxides on GaN. A change of insulator within one group's values was 0.63 eV off, against 1.03 eV for predicting no change, but among the metal oxides alone it was hardly better than predicting no change. Barriers for electrons failed the same check (1.6 eV off, no better than no change), and oxynitrides, the interface's own dipole and the other properties are unchecked.", "properties": {"barrier for holes": {"bar": "missed, with an error in a change of 0.63 eV, where 0.5 was allowed and predicting no change gives 1.03", "least_change_taken_as_resolved": "0.65 eV"}}, "failed": {"barrier for electrons": "an error in a change of 1.63 eV, against a bar of 0.50 and 1.60 for predicting no change"}}, "known_limit": "Against 12 measured cases on GaN and SiC, ten of this method's conduction edges were within about 0.8 eV, as often high as low. MgO's was about 3 eV too low, and that of an oxide of Al and Ti 1.5 eV too high. So a change in the barrier for electrons between insulators was no better than predicting none.", "caveats": ["By our own rule, a cell is partly crystallised if its cations' strongest Bragg peak is over half a perfect crystal's. Glassy ones have 0.15 to 0.4 of it, and some lie between.", "The hybrid's gaps of these glasses can miss those of real films by about 2 eV either way. Silica's is 9.9 eV against a measured 8.9 (Afanas'ev and Stesmans, 2000), and MgO's barriers on GaN are 2.3 eV for holes and 0.1 for electrons, against a measured 1.2 and 2.8 (Supardan and colleagues, 2019)."], "quench_ps": 14.1, "partly_crystallised": false, "density_g_cm3": 9.179, "optical_permittivity_zz": 4.59, "gap_ev": {"r2scan": 3.037, "hse06": 3.9, "dielectric_dependent_pbe0": 4.392, "dielectric_dependent_pbe0_with_vibrations": 4.315}, "cations": {"Lu": {"anions_around": 6.542, "median_bond_angstrom": 2.277}, "Ta": {"anions_around": 5.375, "median_bond_angstrom": 2.0}}, "largest_force_left_ev_angstrom": 0.041, "structure_from_learned_potential": {"lattice_angstrom": [[11.43, 0.0, 0.0], [0.0, 11.43, 0.0], [0.0, 0.0, 11.43]], "sites_fractional": [["Ta", 0.7131, 0.2124, 0.2418], ["Ta", 0.9359, 0.9419, 0.5919], ["Lu", 0.6985, 0.9548, 0.784], ["Ta", 0.2669, 0.234, 0.7907], ["N", 0.3981, 0.3744, 0.4571], ["Ta", 0.9388, 0.7756, 0.8357], ["Ta", 0.4106, 0.4996, 0.8628], ["Lu", 0.2856, 0.7378, 0.3795], ["N", 0.4138, 0.5508, 0.6835], ["O", 0.8984, 0.9253, 0.7669], ["O", 0.5258, 0.8729, 0.753], ["Ta", 0.4969, 0.6519, 0.5861], ["N", 0.739, 0.6067, 0.4167], ["Ta", 0.7335, 0.4679, 0.32], ["N", 0.3179, 0.6397, 0.9097], ["O", 0.4615, 0.9316, 0.9994], ["O", 0.1522, 0.5237, 0.7347], ["O", 0.3783, 0.325, 0.23], ["N", 0.9209, 0.8218, 0.9905], ["Lu", 0.5839, 0.7115, 0.308], ["O", 0.0712, 0.5986, 0.0293], ["Lu", 0.7047, 0.9414, 0.4547], ["N", 0.4271, 0.3265, 0.787], ["N", 0.5541, 0.5739, 0.8885], ["O", 0.7604, 0.0379, 0.6161], ["Ta", 0.4595, 0.9072, 0.6016], ["Lu", 0.1069, 0.6892, 0.6233], ["Lu", 0.085, 0.5341, 0.3746], ["O", 0.8775, 0.3634, 0.5877], ["Lu", 0.4292, 0.0121, 0.3026], ["Lu", 0.8247, 0.5493, 0.585], ["N", 0.7425, 0.3727, 0.1619], ["N", 0.1047, 0.0966, 0.0425], ["N", 0.0835, 0.875, 0.5775], ["N", 0.3657, 0.7761, 0.5777], ["O", 0.5863, 0.806, 0.5241], ["Lu", 0.2163, 0.27, 0.325], ["O", 0.1948, 0.8774, 0.099], ["O", 0.9123, 0.1849, 0.9198], ["Ta", 0.5857, 0.277, 0.7907], ["Lu", 0.0464, 0.2798, 0.6155], ["O", 0.6534, 0.6072, 0.6678], ["N", 0.8774, 0.6289, 0.7662], ["O", 0.8295, 0.8151, 0.5573], ["Lu", 0.0499, 0.7623, 0.1264], ["Lu", 0.8858, 0.7377, 0.3733], ["O", 0.1246, 0.3703, 0.4588], ["Lu", 0.5701, 0.0886, 0.0098], ["O", 0.9131, 0.4823, 0.2963], ["N", 0.8353, 0.1339, 0.1575], ["Lu", 0.5991, 0.5029, 0.073], ["O", 0.3045, 0.0758, 0.1727], ["O", 0.6913, 0.3299, 0.3968], ["O", 0.5977, 0.2475, 0.6234], ["O", 0.9826, 0.942, 0.1919], ["Ta", 0.7179, 0.5971, 0.8286], ["Lu", 0.4233, 0.1992, 0.5425], ["O", 0.3428, 0.0242, 0.6036], ["O", 0.5757, 0.1237, 0.2051], ["O", 0.1713, 0.3039, 0.1405], ["N", 0.0771, 0.1234, 0.3179], ["O", 0.3938, 0.1743, 0.9934], ["O", 0.9762, 0.6195, 0.5077], ["Ta", 0.1598, 0.6031, 0.8828], ["O", 0.7739, 0.5291, 0.9803], ["Lu", 0.2785, 0.4502, 0.5854], ["Lu", 0.7502, 0.8081, 0.0914], ["N", 0.1042, 0.7477, 0.8208], ["O", 0.6999, 0.7597, 0.8774], ["O", 0.2718, 0.0754, 0.8166], ["O", 0.8707, 0.6928, 0.1813], ["O", 0.4362, 0.8257, 0.3027], ["Lu", 0.1824, 0.0301, 0.5012], ["O", 0.5966, 0.1091, 0.8136], ["Lu", 0.7984, 0.3236, 0.9659], ["Lu", 0.9141, 0.5205, 0.1132], ["O", 0.7253, 0.9768, 0.9803], ["Lu", 0.9154, 0.0256, 0.0123], ["N", 0.2233, 0.347, 0.9263], ["Lu", 0.7626, 0.2215, 0.5454], ["O", 0.0887, 0.2406, 0.7989], ["N", 0.7793, 0.1282, 0.3793], ["O", 0.222, 0.9256, 0.3431], ["Ta", 0.1564, 0.0097, 0.2019], ["O", 0.7113, 0.3947, 0.7966], ["O", 0.2763, 0.549, 0.2913], ["Ta", 0.92, 0.067, 0.2979], ["O", 0.2105, 0.6048, 0.5012], ["O", 0.0802, 0.7112, 0.3046], ["O", 0.5932, 0.7047, 0.0984], ["N", 0.4269, 0.4384, 0.0286], ["Ta", 0.3278, 0.3102, 0.0621], ["O", 0.002, 0.1054, 0.5663], ["N", 0.5728, 0.5155, 0.2614], ["Lu", 0.5005, 0.7622, 0.9328], ["O", 0.973, 0.3736, 0.0224], ["O", 0.5278, 0.023, 0.4725], ["Lu", 0.2927, 0.006, 0.9826], ["O", 0.9087, 0.9381, 0.4088], ["O", 0.6214, 0.2689, 0.9652], ["N", 0.2468, 0.2546, 0.6262], ["Ta", 0.4167, 0.464, 0.3215], ["O", 0.3198, 0.1352, 0.4007], ["O", 0.7189, 0.8446, 0.2857], ["Ta", 0.0746, 0.2517, 0.9751], ["O", 0.4554, 0.6146, 0.4306]]}, "structure_after_r2scan": {"lattice_angstrom": [[11.453, -0.331, -0.094], [-0.331, 11.131, 0.081], [-0.094, 0.081, 11.52]], "sites_fractional": [["Ta", 0.7084, 0.2042, 0.236], ["Ta", 0.9171, 0.9568, 0.596], ["Lu", 0.6876, 0.9356, 0.783], ["Ta", 0.2682, 0.2171, 0.793], ["N", 0.3867, 0.3728, 0.461], ["Ta", 0.9662, 0.7961, 0.8193], ["Ta", 0.4049, 0.4635, 0.8821], ["Lu", 0.2743, 0.7537, 0.3588], ["N", 0.4181, 0.5694, 0.6917], ["O", 0.8761, 0.9376, 0.7687], ["O", 0.5241, 0.8151, 0.7102], ["Ta", 0.5303, 0.6526, 0.6069], ["N", 0.748, 0.6083, 0.4229], ["Ta", 0.7318, 0.467, 0.3315], ["N", 0.3262, 0.6142, 0.9227], ["O", 0.4417, 0.9082, 0.9528], ["O", 0.1513, 0.5314, 0.7315], ["O", 0.3648, 0.3345, 0.2379], ["N", 0.9269, 0.8253, 0.9724], ["Lu", 0.5786, 0.716, 0.3106], ["O", 0.0753, 0.5979, 0.0278], ["Lu", 0.6984, 0.9441, 0.4435], ["N", 0.4351, 0.311, 0.7788], ["N", 0.5612, 0.54, 0.89], ["O", 0.7419, 0.0313, 0.6111], ["Ta", 0.4542, 0.9154, 0.5824], ["Lu", 0.1448, 0.7154, 0.6269], ["Lu", 0.0815, 0.54, 0.3892], ["O", 0.8845, 0.3808, 0.5876], ["Lu", 0.4086, 0.0201, 0.3071], ["Lu", 0.8424, 0.5678, 0.5915], ["N", 0.744, 0.3744, 0.17], ["N", 0.1051, 0.0993, 0.0217], ["N", 0.0583, 0.8884, 0.6357], ["N", 0.3043, 0.8522, 0.5439], ["O", 0.5659, 0.8101, 0.4982], ["Lu", 0.2264, 0.2612, 0.3531], ["O", 0.1924, 0.8882, 0.0884], ["O", 0.9115, 0.1886, 0.9091], ["Ta", 0.5956, 0.2711, 0.7948], ["Lu", 0.0465, 0.2975, 0.6229], ["O", 0.6675, 0.5869, 0.6718], ["N", 0.885, 0.6481, 0.7744], ["O", 0.8147, 0.8203, 0.5497], ["Lu", 0.0494, 0.7648, 0.1142], ["Lu", 0.8905, 0.7473, 0.3667], ["O", 0.1288, 0.3737, 0.4667], ["Lu", 0.5519, 0.0676, 0.0002], ["O", 0.9129, 0.4817, 0.3113], ["N", 0.8255, 0.137, 0.1448], ["Lu", 0.604, 0.4896, 0.0816], ["O", 0.2992, 0.1243, 0.1848], ["O", 0.684, 0.3206, 0.4017], ["O", 0.6187, 0.2547, 0.6308], ["O", 0.9774, 0.9442, 0.1799], ["Ta", 0.7257, 0.5826, 0.8429], ["Lu", 0.4402, 0.2156, 0.5562], ["O", 0.4035, 0.0498, 0.6605], ["O", 0.5639, 0.1141, 0.195], ["O", 0.168, 0.3148, 0.1209], ["N", 0.0681, 0.14, 0.2924], ["O", 0.3645, 0.1425, 0.965], ["O", 0.9941, 0.6468, 0.5126], ["Ta", 0.1656, 0.603, 0.8857], ["O", 0.7818, 0.5378, 0.9952], ["Lu", 0.2867, 0.4631, 0.5897], ["Lu", 0.7513, 0.7931, 0.079], ["N", 0.1388, 0.7632, 0.8348], ["O", 0.685, 0.7473, 0.8784], ["O", 0.2169, 0.049, 0.7819], ["O", 0.8739, 0.6915, 0.1784], ["O", 0.4362, 0.8328, 0.2912], ["Lu", 0.2125, 0.026, 0.5935], ["O", 0.6001, 0.0983, 0.8124], ["Lu", 0.7995, 0.3085, 0.9814], ["Lu", 0.9187, 0.5127, 0.1286], ["O", 0.7131, 0.9646, 0.9803], ["Lu", 0.9066, 0.0262, 0.9998], ["N", 0.2432, 0.3445, 0.9193], ["Lu", 0.7762, 0.2207, 0.5424], ["O", 0.0943, 0.2496, 0.798], ["N", 0.7797, 0.1249, 0.3697], ["O", 0.223, 0.9353, 0.305], ["Ta", 0.1516, 0.0298, 0.1857], ["O", 0.7314, 0.3912, 0.8139], ["O", 0.2919, 0.5667, 0.2893], ["Ta", 0.9178, 0.0647, 0.285], ["O", 0.2235, 0.6157, 0.4993], ["O", 0.0856, 0.7109, 0.294], ["O", 0.5864, 0.6957, 0.0983], ["N", 0.4388, 0.401, 0.036], ["Ta", 0.3206, 0.2778, 0.0734], ["O", 0.9644, 0.1307, 0.5754], ["N", 0.576, 0.5143, 0.2677], ["Lu", 0.4957, 0.7311, 0.9324], ["O", 0.9728, 0.3772, 0.0213], ["O", 0.5227, 0.034, 0.4633], ["Lu", 0.2658, 0.9583, 0.9349], ["O", 0.923, 0.9475, 0.4134], ["O", 0.6183, 0.2537, 0.9687], ["N", 0.2478, 0.2475, 0.6327], ["Ta", 0.4182, 0.4735, 0.3309], ["O", 0.3086, 0.1193, 0.4392], ["O", 0.7273, 0.843, 0.2817], ["Ta", 0.0755, 0.2616, 0.9681], ["O", 0.4744, 0.6077, 0.4523]]}, "run_times": ["r²SCAN and HSE06 on the channel's crystal in our DFT code (4 atoms): 11 s on 16 vCPUs (Intel Xeon).", "melt, quench and vibrations of the glass with PET-MAD, 6 runs (106 atoms): 2,332 to 2,651 s each on 4 vCPUs (AMD EPYC).", "r²SCAN relaxation of the glass in our DFT code, 6 runs (106 atoms): 667 to 1,831 s each on 16 vCPUs (AMD EPYC, Intel Xeon).", "levels of the glass in our DFT code, once with HSE06 and twice with dielectric-dependent PBE0, 6 runs (106 atoms): 679 to 991 s each on 16 vCPUs (Intel Xeon).", "melt and quench of the insulator on the channel with PET-MAD, 10 runs (282 atoms): 724 to 1,543 s each on 16 vCPUs (AMD EPYC, Intel Xeon).", "r²SCAN relaxation of the stack in our DFT code, 10 runs (372 atoms): 419 to 1,287 s each on 16 vCPUs (Intel Xeon)."]}